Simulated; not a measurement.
{"material": "amorphous Hf₀.₉Lu₀.₁O₁.₉₅ on monolayer MoTe₂", "family": "amorphous insulators on monolayer channels", "design": {"channel": "MoTe2", "host": "Hf", "guest": "Lu", "share": 0.1, "nitrogen": 0}, "what": "one periodic stack of amorphous Hf₀.₉Lu₀.₁O₁.₉₅ and monolayer MoTe₂, with two interfaces", "formula": "Hf41Lu4Mo12H8O92Te24", "method": "A stack is periodic, with one perfect trigonal prismatic sheet of 12 formula units between the two faces of a film of the insulator. The film was melted and quenched alone by the learned potential PET-MAD, with every mass set to 25 u, and four hydrogens on each face, which extra anions balance (two H₂O in an oxide). Restraints kept it within 21 Å, the anions apart, and each hydrogen on an anion near its face. That potential, with D3's dispersion, laid the sheet on the film and set the stack's height. Then r²SCAN+rVV10 relaxed its atoms for up to about eight steps at Γ, and r²SCAN at one other k-point lined up the sheet and the film's middle by the potentials at their atoms. The insulator's edges are medians over 6 cells of the glass alone, which PET-MAD quenched and r²SCAN relaxed. They are from PBE0 with 1/ε∞ of exact exchange, in one snapshot of PET-MAD's zero-point and 300 K vibrations. The sheet is cut from the 2H crystal, as r²SCAN+rVV10 relaxes that. Its edges are the free sheet's in HSE06, each moved as spin–orbit coupling moves r²SCAN's. The code is our DFT code, but for the crystal, the spin–orbit shifts and the glass's ε∞, which are VASP's.", "check_against_measurements": {"summary": "This method failed its check, against 20 barriers for holes by photoemission on MoS₂ and WS₂ of one or more layers. A change of insulator was 1.31 eV off (root mean square), where 0.5 was allowed and predicting no change gives 1.28. The values were 1.0 eV off, and the worst, one each of TiO₂ and ZnO, 2.5 eV. Three changes of channel on silica were 0.95 eV off, against 0.57. Six conduction edges by internal photoemission were from 0.4 eV too low to 1.4 eV too high. These figures are from before hydrogen was tethered to the anions in the melt. The channel's gap, which the barrier for electrons subtracts, is unchecked, as are the density, the permittivity and the bonds.", "properties": {}}, "caveats": ["The barriers rest on the dipoles of the film's faces, which the potential and the assumed amount of hydrogen set, and the standard errors leave that out. The potential feels no long-range field, and nothing keeps a film unpolarised. So a stack's barriers are for the film's middle, between faces whose own can differ by 2 eV. An insulator that is grown on a sheet may meet it quite differently, and its screening of the sheet's gap isn't included.", "A stack has a gap if r²SCAN gives it over 0.3 eV at its one k-point. The others are averaged in, and the mean is unsound if they are the majority.", "By our own rule, a cell is partly crystallised if its cations' strongest Bragg peak is over half a perfect crystal's. Glassy ones have 0.15 to 0.4 of it, and some lie between.", "The hybrid's gaps of these glasses can miss those of real films by about 2 eV either way. Silica's is 9.9 eV against a measured 8.9 (Afanas'ev and Stesmans, 2000).", "The quick quench leaves defects in some films, such as molecules of water, or silicon with under four anions."], "this_stack": {"electron_barrier_ev": 1.356, "hole_barrier_ev": 3.459, "r2scan_gap_at_one_k_point_ev": 1.513}, "mean_of_all_stacks": {"electron_barrier_ev": 1.745, "hole_barrier_ev": 3.071, "percent_with_a_gap": 100.0}, "partly_crystallised": false, "strongest_bragg_peak_of_the_cations": 0.215, "closest_pair_across_without_hydrogen": {"atoms": "Te–O", "angstrom": 3.18}, "hydrogens_on_no_anion": 0, "oxygens_with_two_or_more_hydrogens": 1, "quench_ps": 13.8, "structure_from_learned_potential": {"lattice_angstrom": [[12.271, 0.0, 0.0], [-6.135, 10.627, 0.0], [0.0, 0.0, 24.545]], "sites_fractional": [["Mo", 0.1502, 0.6529, 0.0769], ["Te", 0.8161, 0.3182, 0.0044], ["Te", 0.8167, 0.3196, 0.1505], ["Mo", 0.3176, 0.9851, 0.077], ["Te", 0.9829, 0.6514, 0.0031], ["Te", 0.9833, 0.6526, 0.15], ["Mo", 0.1499, 0.1534, 0.077], ["Te", 0.8123, 0.8179, 0.0048], ["Te", 0.817, 0.8187, 0.1506], ["Mo", 0.3162, 0.4863, 0.0773], ["Te", 0.9823, 0.1517, 0.0044], ["Te", 0.9842, 0.1529, 0.1509], ["Mo", 0.4834, 0.819, 0.0775], ["Te", 0.1496, 0.4855, 0.004], ["Te", 0.15, 0.4864, 0.1506], ["Mo", 0.4831, 0.319, 0.0774], ["Te", 0.1506, 0.9858, 0.0044], ["Te", 0.1471, 0.9824, 0.1479], ["Mo", 0.6486, 0.652, 0.0783], ["Te", 0.317, 0.3196, 0.0041], ["Te", 0.3165, 0.3196, 0.1502], ["Mo", 0.8159, 0.9857, 0.0781], ["Te", 0.4835, 0.6521, 0.0043], ["Te", 0.4819, 0.6522, 0.151], ["Mo", 0.6491, 0.1519, 0.0779], ["Te", 0.3175, 0.8187, 0.0036], ["Te", 0.317, 0.8187, 0.1505], ["Mo", 0.8169, 0.4862, 0.0771], ["Te", 0.484, 0.1526, 0.0042], ["Te", 0.4817, 0.1517, 0.151], ["Mo", 0.9807, 0.8165, 0.076], ["Te", 0.6495, 0.4862, 0.0045], ["Te", 0.65, 0.4851, 0.1508], ["Mo", 0.9836, 0.3194, 0.0775], ["Te", 0.6501, 0.9861, 0.0045], ["Te", 0.6489, 0.9854, 0.1513], ["O", 0.899, 0.7657, 0.4296], ["O", 0.1749, 0.9222, 0.7747], ["O", 0.524, 0.8182, 0.6598], ["Lu", 0.7999, 0.1111, 0.3916], ["O", 0.5607, 0.6738, 0.5896], ["O", 0.0172, 0.9422, 0.5808], ["Hf", 0.6256, 0.5841, 0.5427], ["Lu", 0.1117, 0.0501, 0.741], ["O", 0.4615, 0.5771, 0.6786], ["O", 0.992, 0.6762, 0.551], ["Hf", 0.383, 0.64, 0.6202], ["O", 0.0371, 0.8849, 0.6846], ["Hf", 0.1884, 0.2915, 0.6162], ["O", 0.4168, 0.9622, 0.2776], ["O", 0.2013, 0.4524, 0.7866], ["O", 0.2919, 0.0973, 0.6926], ["O", 0.8786, 0.4384, 0.6196], ["O", 0.2828, 0.8885, 0.5072], ["O", 0.5326, 0.3298, 0.3991], ["O", 0.1829, 0.0352, 0.3663], ["O", 0.8604, 0.3166, 0.3896], ["O", 0.5601, 0.0174, 0.5579], ["Hf", 0.9246, 0.7522, 0.6098], ["O", 0.125, 0.5683, 0.5965], ["O", 0.8784, 0.6838, 0.7966], ["O", 0.9616, 0.8637, 0.896], ["Lu", 0.2562, 0.7751, 0.4319], ["Hf", 0.775, 0.3749, 0.5436], ["O", 0.0871, 0.1077, 0.658], ["O", 0.8225, 0.5004, 0.409], ["Hf", 0.4425, 0.055, 0.5126], ["Hf", 0.8405, 0.0296, 0.7699], ["O", 0.7386, 0.5792, 0.6118], ["Hf", 0.7308, 0.4477, 0.669], ["Hf", 0.3616, 0.0133, 0.7458], ["O", 0.0372, 0.1603, 0.785], ["O", 0.5269, 0.0792, 0.6963], ["Hf", 0.297, 0.7299, 0.7471], ["Hf", 0.3516, 0.1556, 0.4052], ["O", 0.9263, 0.9188, 0.7723], ["O", 0.9976, 0.1407, 0.3689], ["O", 0.4416, 0.6933, 0.7706], ["Hf", 0.4616, 0.2569, 0.6214], ["O", 0.1682, 0.2863, 0.5219], ["O", 0.2326, 0.3462, 0.6976], ["O", 0.6987, 0.081, 0.7863], ["Hf", 0.17, 0.7027, 0.3016], ["Hf", 0.074, 0.2164, 0.447], ["O", 0.4849, 0.4027, 0.5719], ["O", 0.8221, 0.7303, 0.5324], ["O", 0.2756, 0.4696, 0.5854], ["O", 0.7516, 0.9186, 0.8384], ["O", 0.6562, 0.2309, 0.4866], ["Hf", 0.1879, 0.7376, 0.557], ["O", 0.2579, 0.6053, 0.686], ["O", 0.696, 0.5959, 0.356], ["O", 0.013, 0.2425, 0.6054], ["Hf", 0.645, 0.2043, 0.7557], ["Hf", 0.5344, 0.5009, 0.3919], ["Hf", 0.0829, 0.3128, 0.7411], ["O", 0.1913, 0.602, 0.377], ["O", 0.6349, 0.3068, 0.5988], ["O", 0.5443, 0.3592, 0.6838], ["Hf", 0.2961, 0.5401, 0.3375], ["O", 0.4411, 0.8333, 0.4021], ["O", 0.6786, 0.6454, 0.8484], ["O", 0.8327, 0.9749, 0.5408], ["O", 0.4245, 0.8984, 0.7864], ["O", 0.9486, 0.8318, 0.3233], ["O", 0.0461, 0.674, 0.4299], ["O", 0.4003, 0.4332, 0.3304], ["O", 0.7623, 0.0587, 0.617], ["Lu", 0.1069, 0.4459, 0.5264], ["O", 0.4745, 0.4549, 0.7861], ["O", 0.473, 0.6319, 0.3818], ["Hf", 0.3726, 0.5081, 0.7486], ["O", 0.3558, 0.7827, 0.5916], ["O", 0.0002, 0.3896, 0.6966], ["O", 0.7973, 0.9093, 0.4002], ["O", 0.2876, 0.6397, 0.2784], ["O", 0.4136, 0.0337, 0.4297], ["Hf", 0.4783, 0.9442, 0.6356], ["Hf", 0.016, 0.7611, 0.7444], ["O", 0.4913, 0.4851, 0.4755], ["Hf", 0.8386, 0.8681, 0.4794], ["O", 0.4945, 0.802, 0.876], ["O", 0.716, 0.4076, 0.7613], ["O", 0.2076, 0.633, 0.4963], ["O", 0.2697, 0.2641, 0.4308], ["Hf", 0.8975, 0.6296, 0.4813], ["O", 0.2498, 0.8506, 0.3527], ["Hf", 0.5953, 0.8151, 0.4122], ["O", 0.6585, 0.9815, 0.4562], ["Hf", 0.4788, 0.9907, 0.3533], ["O", 0.2776, 0.201, 0.5894], ["O", 0.151, 0.3792, 0.319], ["O", 0.9899, 0.5927, 0.3261], ["O", 0.689, 0.8716, 0.7371], ["O", 0.6911, 0.6289, 0.7193], ["O", 0.8941, 0.1601, 0.4697], ["O", 0.6338, 0.942, 0.3395], ["O", 0.0927, 0.3916, 0.4407], ["O", 0.253, 0.1285, 0.2549], ["O", 0.6479, 0.7365, 0.4731], ["O", 0.9365, 0.4658, 0.4926], ["Hf", 0.8577, 0.2455, 0.6423], ["O", 0.1399, 0.8254, 0.6152], ["Hf", 0.0038, 0.4886, 0.4084], ["Hf", 0.6609, 0.5332, 0.7859], ["O", 0.7221, 0.4912, 0.5059], ["O", 0.2446, 0.6711, 0.8348], ["Hf", 0.6415, 0.739, 0.6761], ["O", 0.1068, 0.6609, 0.7415], ["O", 0.0179, 0.0185, 0.456], ["O", 0.3903, 0.1854, 0.4943], ["O", 0.4152, 0.1237, 0.3371], ["O", 0.4827, 0.1583, 0.789], ["O", 0.7429, 0.2793, 0.6878], ["O", 0.8311, 0.2501, 0.5582], ["Hf", 0.8829, 0.6661, 0.3583], ["Hf", 0.5701, 0.8697, 0.8035], ["O", 0.926, 0.6311, 0.6784], ["O", 0.3244, 0.8649, 0.6915], ["Hf", 0.266, 0.9891, 0.2918], ["Hf", 0.1837, 0.005, 0.6238], ["Hf", 0.8353, 0.8061, 0.839], ["O", 0.8129, 0.8383, 0.6409], ["O", 0.6411, 0.1498, 0.3703], ["Hf", 0.0493, 0.557, 0.6674], ["Hf", 0.9109, 0.0188, 0.6176], ["O", 0.8986, 0.1473, 0.7036], ["Hf", 0.7426, 0.0739, 0.5274], ["Hf", 0.9964, 0.9734, 0.3753], ["O", 0.1578, 0.8226, 0.253], ["Hf", 0.6903, 0.3074, 0.4119], ["O", 0.3813, 0.059, 0.5955], ["Hf", 0.3507, 0.3218, 0.5089], ["H", 0.6461, 0.9171, 0.3039], ["H", 0.3623, 0.3523, 0.3126], ["H", 0.0992, 0.293, 0.3312], ["H", 0.1797, 0.1339, 0.2462], ["H", 0.323, 0.7088, 0.8564], ["H", 0.0506, 0.9027, 0.9012], ["H", 0.2158, 0.5808, 0.8324], ["H", 0.5299, 0.765, 0.8996]]}, "structure_after_r2scan": {"lattice_angstrom": [[12.271, 0.0, 0.0], [-6.135, 10.627, 0.0], [0.0, 0.0, 24.545]], "sites_fractional": [["Mo", 0.1336, 0.6311, 0.0765], ["Te", 0.7999, 0.2947, 0.0035], ["Te", 0.8015, 0.2964, 0.1505], ["Mo", 0.3048, 0.9623, 0.0777], ["Te", 0.9668, 0.6284, 0.0023], ["Te", 0.9667, 0.6285, 0.1505], ["Mo", 0.1337, 0.132, 0.0764], ["Te", 0.7973, 0.7945, 0.0036], ["Te", 0.7994, 0.7944, 0.1503], ["Mo", 0.3024, 0.4646, 0.076], ["Te", 0.967, 0.1287, 0.0026], ["Te", 0.9681, 0.1297, 0.1508], ["Mo", 0.4671, 0.7938, 0.0766], ["Te", 0.1331, 0.4628, 0.0037], ["Te", 0.1338, 0.4629, 0.1493], ["Mo", 0.466, 0.2936, 0.0768], ["Te", 0.1364, 0.9624, 0.006], ["Te", 0.131, 0.96, 0.1474], ["Mo", 0.6319, 0.6292, 0.0768], ["Te", 0.3012, 0.2966, 0.003], ["Te", 0.3015, 0.2988, 0.1493], ["Mo", 0.803, 0.9633, 0.0772], ["Te", 0.4678, 0.6296, 0.0024], ["Te", 0.4667, 0.6287, 0.1508], ["Mo", 0.6333, 0.1307, 0.0776], ["Te", 0.3019, 0.7962, 0.0033], ["Te", 0.3025, 0.7946, 0.1504], ["Mo", 0.8026, 0.4626, 0.0765], ["Te", 0.4677, 0.1287, 0.0034], ["Te", 0.4673, 0.1298, 0.1517], ["Mo", 0.9628, 0.7911, 0.0761], ["Te", 0.6337, 0.4617, 0.004], ["Te", 0.6342, 0.4619, 0.1495], ["Mo", 0.966, 0.2937, 0.0767], ["Te", 0.6353, 0.964, 0.0047], ["Te", 0.6341, 0.9622, 0.15], ["O", 0.9054, 0.7723, 0.4289], ["O", 0.181, 0.9377, 0.7721], ["O", 0.5293, 0.8251, 0.6598], ["Lu", 0.8029, 0.1134, 0.3913], ["O", 0.566, 0.6781, 0.591], ["O", 0.0189, 0.9431, 0.5785], ["Hf", 0.6271, 0.5866, 0.5413], ["Lu", 0.1184, 0.0664, 0.7381], ["O", 0.4635, 0.5818, 0.6793], ["O", 0.9978, 0.6799, 0.5493], ["Hf", 0.3856, 0.6446, 0.62], ["O", 0.0442, 0.9009, 0.6825], ["Hf", 0.1942, 0.3031, 0.6171], ["O", 0.4139, 0.9594, 0.2793], ["O", 0.2072, 0.4632, 0.7887], ["O", 0.2967, 0.1083, 0.6895], ["O", 0.8863, 0.4493, 0.6197], ["O", 0.2895, 0.8925, 0.5075], ["O", 0.5372, 0.3329, 0.3991], ["O", 0.185, 0.037, 0.3695], ["O", 0.865, 0.3187, 0.3903], ["O", 0.566, 0.0241, 0.5586], ["Hf", 0.9291, 0.7533, 0.6073], ["O", 0.1389, 0.5787, 0.6001], ["O", 0.8815, 0.6948, 0.7941], ["O", 0.9721, 0.8811, 0.8904], ["Lu", 0.2591, 0.7761, 0.433], ["Hf", 0.7773, 0.3803, 0.5444], ["O", 0.0858, 0.1182, 0.6519], ["O", 0.8278, 0.5029, 0.4092], ["Hf", 0.4481, 0.0614, 0.5122], ["Hf", 0.8459, 0.0401, 0.7683], ["O", 0.7446, 0.5813, 0.6095], ["Hf", 0.7328, 0.4564, 0.6695], ["Hf", 0.3662, 0.0233, 0.7437], ["O", 0.0401, 0.1718, 0.785], ["O", 0.5297, 0.0903, 0.6937], ["Hf", 0.303, 0.7395, 0.747], ["Hf", 0.3558, 0.1601, 0.4058], ["O", 0.9338, 0.9304, 0.7692], ["O", 0.0001, 0.1425, 0.37], ["O", 0.448, 0.702, 0.7706], ["Hf", 0.4647, 0.2596, 0.6222], ["O", 0.1619, 0.2809, 0.5249], ["O", 0.2337, 0.3509, 0.6997], ["O", 0.7046, 0.091, 0.783], ["Hf", 0.177, 0.7034, 0.3026], ["Hf", 0.0777, 0.22, 0.4479], ["O", 0.4914, 0.4075, 0.5722], ["O", 0.8258, 0.7325, 0.5311], ["O", 0.2933, 0.4766, 0.5821], ["O", 0.7589, 0.9324, 0.8368], ["O", 0.6616, 0.235, 0.4868], ["Hf", 0.1933, 0.7423, 0.5572], ["O", 0.265, 0.61, 0.6884], ["O", 0.7043, 0.5997, 0.3581], ["O", 0.0391, 0.3082, 0.6097], ["Hf", 0.6486, 0.2138, 0.7544], ["Hf", 0.541, 0.5046, 0.3923], ["Hf", 0.0861, 0.327, 0.7431], ["O", 0.1978, 0.6041, 0.3791], ["O", 0.6373, 0.3099, 0.599], ["O", 0.5476, 0.3631, 0.6843], ["Hf", 0.3023, 0.5414, 0.3394], ["O", 0.4448, 0.8369, 0.4039], ["O", 0.6821, 0.66, 0.8451], ["O", 0.8326, 0.9751, 0.5408], ["O", 0.4326, 0.9091, 0.7833], ["O", 0.9583, 0.8353, 0.3235], ["O", 0.0481, 0.6777, 0.428], ["O", 0.4067, 0.4351, 0.3312], ["O", 0.7774, 0.0699, 0.6163], ["Lu", 0.0998, 0.443, 0.5307], ["O", 0.4801, 0.4643, 0.7855], ["O", 0.4786, 0.6348, 0.3825], ["Hf", 0.3753, 0.5158, 0.7497], ["O", 0.3632, 0.789, 0.5907], ["O", 0.9957, 0.4042, 0.7056], ["O", 0.799, 0.911, 0.3998], ["O", 0.2932, 0.6387, 0.2801], ["O", 0.4183, 0.0397, 0.4301], ["Hf", 0.4815, 0.9495, 0.6349], ["Hf", 0.0213, 0.7766, 0.7429], ["O", 0.4936, 0.4867, 0.4758], ["Hf", 0.8408, 0.8703, 0.4789], ["O", 0.4974, 0.8153, 0.8747], ["O", 0.7201, 0.4144, 0.7623], ["O", 0.2029, 0.6336, 0.4975], ["O", 0.2714, 0.2677, 0.4331], ["Hf", 0.9008, 0.6326, 0.4801], ["O", 0.2508, 0.8511, 0.3548], ["Hf", 0.5979, 0.8179, 0.4122], ["O", 0.6624, 0.9844, 0.4569], ["Hf", 0.48, 0.9934, 0.3534], ["O", 0.2829, 0.2087, 0.589], ["O", 0.1543, 0.3806, 0.3246], ["O", 0.9964, 0.5914, 0.3269], ["O", 0.6962, 0.8763, 0.7361], ["O", 0.6937, 0.6246, 0.7157], ["O", 0.8959, 0.1635, 0.4702], ["O", 0.6354, 0.9444, 0.3398], ["O", 0.0945, 0.394, 0.4443], ["O", 0.2395, 0.1173, 0.2566], ["O", 0.6496, 0.7379, 0.4736], ["O", 0.938, 0.4698, 0.4933], ["Hf", 0.8655, 0.2567, 0.643], ["O", 0.1422, 0.8302, 0.615], ["Hf", 0.0086, 0.4902, 0.409], ["Hf", 0.6668, 0.5418, 0.786], ["O", 0.7246, 0.4949, 0.505], ["O", 0.2519, 0.6883, 0.8352], ["Hf", 0.6419, 0.7397, 0.6758], ["O", 0.1143, 0.6781, 0.7404], ["O", 0.0187, 0.0214, 0.4571], ["O", 0.3952, 0.1914, 0.4953], ["O", 0.4143, 0.1249, 0.3371], ["O", 0.4856, 0.1656, 0.7877], ["O", 0.7463, 0.2885, 0.6866], ["O", 0.8363, 0.2572, 0.5587], ["Hf", 0.8923, 0.6693, 0.3579], ["Hf", 0.5766, 0.8782, 0.8028], ["O", 0.9319, 0.6434, 0.678], ["O", 0.3282, 0.8719, 0.6903], ["Hf", 0.2605, 0.9858, 0.294], ["Hf", 0.1868, 0.011, 0.6211], ["Hf", 0.8411, 0.8184, 0.8372], ["O", 0.8135, 0.8333, 0.6397], ["O", 0.6442, 0.1531, 0.3706], ["Hf", 0.0522, 0.5654, 0.6691], ["Hf", 0.9074, 0.0093, 0.6171], ["O", 0.9088, 0.159, 0.7019], ["Hf", 0.7479, 0.0804, 0.527], ["Hf", 0.9983, 0.9741, 0.3762], ["O", 0.1582, 0.8193, 0.2553], ["Hf", 0.6946, 0.3106, 0.4116], ["O", 0.3826, 0.0611, 0.5947], ["Hf", 0.3513, 0.3251, 0.5111], ["H", 0.6465, 0.9213, 0.3035], ["H", 0.3712, 0.3566, 0.3114], ["H", 0.1032, 0.2914, 0.3321], ["H", 0.1778, 0.1341, 0.241], ["H", 0.3303, 0.7289, 0.8573], ["H", 0.0337, 0.8807, 0.9144], ["H", 0.2207, 0.5977, 0.8364], ["H", 0.5264, 0.7817, 0.9032]]}, "definitions": "The barrier for holes is the channel's valence edge less the insulator's, and that for electrons is the insulator's conduction edge less the channel's. By our own rule, the glass's valence edge passes over one filled level for every 20 anions, which in oxides usually puts it 0.2 to 0.7 eV under the highest, and with nitrogen can put it further. Its conduction edge passes over up to as many empty levels that are spread over fewer than ten atoms.", "run_times": ["r²SCAN and HSE06 on the channel in our DFT code, 2 runs (3 to 12 atoms): 17 to 235 s each on 16 vCPUs (AMD EPYC, Intel Xeon).", "melt, quench and vibrations of the glass with PET-MAD, 6 runs (106 atoms): 2,102 to 2,278 s each on 4 vCPUs (AMD EPYC).", "r²SCAN relaxation of the glass in our DFT code, 6 runs (106 atoms): 373 to 878 s each on 16 vCPUs (AMD EPYC, Intel Xeon).", "levels of the glass in our DFT code, once with HSE06 and twice with dielectric-dependent PBE0, 6 runs (106 atoms): 499 to 894 s each on 16 vCPUs (AMD EPYC, Intel Xeon).", "melt and quench of the film with PET-MAD, 16 runs (145 atoms): 1,358 to 2,782 s each on 4 vCPUs (AMD EPYC, Intel Xeon).", "relaxation of the sheet on the film with PET-MAD and D3, 16 runs (181 atoms): 408 to 820 s each on 4 vCPUs (AMD EPYC, Intel Xeon).", "r²SCAN+rVV10 relaxation of the stack in our DFT code, 16 runs (181 atoms): 124 to 483 s each on 16 vCPUs (AMD EPYC, Intel Xeon)."]}